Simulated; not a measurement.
{"formula": "TeO2F2", "space_group": "P4/mmm", "property": "lattice thermal conductivity", "of": {"temperature_K": 300}, "method": {"name": "harmonic phonons by finite displacements in r²SCAN+rVV10", "program": "Our DFT code for the forces and phonopy 4.13 for the interpolation, with our own scripts for the force constants and sums", "known_error": "In our tests of r²SCAN, 11 of 136 crystals with a measured structure had an imaginary mode, and in 7 crystals whose lowest mode was at 20i to 73i cm⁻¹, VASP's lay within 9 cm⁻¹ of it."}, "notes": ["The values leave out spin–orbit coupling."], "caution": "Some of these results are doubtful; see the notes after them.", "structure": {"cell": {"a": 3.734, "c": 6.434}, "sites": [["Te", "1a", 0, 0, 0], ["O", "2f", 0, 0.5, 0], ["F", "2g", 0, 0, 0.2862]], "relaxed_in": "r²SCAN+rVV10", "starting_structure": "a calculated one from the Open Quantum Materials Database"}, "values": {"conductivity_W_per_m_K": null}, "ground_state": {"method": "r²SCAN+rVV10", "program": "our DFT code", "energy_above_hull_meV_per_atom": 133, "magnetic_order": "none"}, "notes_on_the_results": {"notes": ["No conductivity was calculated, since the Boltzmann equation needs every phonon to be real.", "There are imaginary modes at 9 of the 10 wavevectors that were calculated. The lowest calculated mode is 216i cm⁻¹ at A. It has 100% of its kinetic energy on O, and moves the atoms mostly perpendicular to c. O moves furthest. So the crystal would distort at 0 K, unless zero-point motion prevents it. Heat can make such a structure stable, which harmonic phonons can't show.", "The remaining notes are on the crystal's structure and ground state.", "At its size, the gap in r²SCAN+rVV10 is typically 20 to 40% too narrow, by our tests, and can be under half the real one."]}, "run_times": {"this_property": ["Our DFT code, r²SCAN+rVV10 single point (5 atoms, 512 k-points): 12 s on 4 vCPUs (Intel Xeon).", "Our DFT code, r²SCAN+rVV10 single point, 35 runs: from 6 s (5 atoms, 512 k-points) to 46 s (10 atoms, 256 k-points) on 16 vCPUs, summing to 12 min.", "Our DFT code, r²SCAN DFPT permittivity and Born charges with their ground state (5 atoms, 150 k-points, further k-points of its own for the field's response): 51 s on 4 vCPUs (Intel Xeon).", "phonopy, phonon spectrum and thermal properties from given force constants (5 atoms): 2 s on 4 vCPUs (AMD EPYC).", "phonopy, phonon density of states from given force constants (5 atoms): 2 s on 4 vCPUs (AMD EPYC).", "Together these used 3.2 vCPU-hours."]}}